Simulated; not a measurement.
{"material": "amorphous Ge₃₅As₃₃Se₃₂", "nominal_atomic_percent": {"As": 33.0, "Ge": 35.0, "Se": 32.0}, "how_its_cells_were_made": "A learned potential (a NEP) cooled 6 melts of about 100 atoms (starting temperature 1200 K) at 0.7 K/ps, under 0.3 GPa, and another, PET-MAD, annealed them. VASP, in r²SCAN+rVV10 without spin, then relaxed each glass's atoms and volume at 0 K. The melts were cooled under a load, which was chosen to bring six trial glasses near their measured densities. So fast a quench leaves more disorder than a real glass has, and the composition may really crystallise or unmix.", "cell": "Number 4 of 6. One cell's values scatter about the glass's.", "atoms_in_the_cell": {"As": 34, "Ge": 36, "Se": 33}, "structure": {"method": "A learned potential's quench, last relaxed in r²SCAN+rVV10 by our DFT code.", "cubic_cell_side_angstrom": 13.964, "positions_angstrom": {"As": [[6.64, 13.94, 12.16], [10.73, 11.2, 4.22], [2.65, 6.16, 4.42], [1.55, 4.16, 9.39], [12.87, 12.23, 5.02], [12.49, 0.41, 3.93], [6.8, 11.51, 4.61], [4.45, 3.73, 11.91], [8.53, 8.79, 0.39], [1.83, 2.76, 6.65], [11.95, 10.89, 8.24], [7.19, 12.71, 0.29], [0.52, 7.96, 1.37], [8.51, 6.6, 1.56], [2.04, 10.23, 12.52], [2.8, 0.26, 12.98], [2.61, 9.21, 0.82], [1.84, 5.91, 12.59], [2.54, 6.26, 10.25], [11.22, 1.95, 13.1], [1.9, 13.15, 2.24], [5.62, 10.87, 0.83], [5.31, 13.01, 5.9], [6.82, 4.54, 4.17], [0.58, 3.01, 11.35], [8.68, 5.21, 13.41], [4.75, 12.4, 3.58], [8.26, 1.51, 7.3], [0.72, 13.95, 0.26], [2.32, 3.55, 13.09], [3.81, 11.92, 12.88], [9.43, 11.73, 11.51], [5.03, 2.9, 4.48], [5.14, 12.45, 10.85]], "Ge": [[7.65, 3.05, 0.12], [0.28, 11.91, 12.99], [10.15, 2.01, 10.88], [6.55, 9.4, 13.01], [1.44, 0.66, 10.99], [11.93, 1.81, 6.02], [3.63, 7.17, 13.72], [9.56, 13.68, 10.0], [13.13, 9.96, 1.76], [1.45, 10.6, 7.04], [1.06, 4.32, 4.87], [11.22, 13.24, 8.2], [6.53, 1.16, 5.45], [6.04, 13.91, 2.12], [10.78, 4.13, 0.24], [6.22, 6.3, 2.47], [0.41, 11.47, 3.26], [0.86, 0.95, 3.66], [6.04, 9.15, 5.0], [9.36, 4.62, 9.22], [11.0, 7.83, 10.82], [0.94, 7.84, 3.93], [10.5, 10.09, 6.45], [6.97, 6.08, 6.4], [10.31, 10.03, 9.88], [4.05, 4.04, 6.46], [5.6, 1.97, 13.18], [3.05, 6.41, 6.9], [3.67, 2.88, 9.74], [7.94, 9.53, 9.09], [4.69, 8.4, 6.97], [8.09, 3.15, 2.54], [13.14, 7.44, 5.75], [0.72, 8.1, 10.06], [13.32, 7.0, 13.01], [7.1, 10.84, 11.05]], "Se": [[8.98, 6.68, 10.31], [10.97, 7.76, 13.17], [11.31, 9.16, 3.04], [7.46, 13.84, 8.84], [12.19, 11.08, 13.85], [3.06, 0.62, 9.26], [8.02, 7.83, 4.96], [8.06, 3.16, 10.65], [0.88, 8.14, 7.44], [13.8, 12.83, 10.8], [12.89, 5.07, 5.71], [0.88, 3.15, 2.78], [8.3, 10.82, 7.14], [6.44, 7.66, 8.54], [2.0, 10.03, 4.47], [9.01, 4.77, 6.9], [9.98, 0.06, 6.18], [5.48, 3.32, 8.28], [11.34, 3.32, 9.23], [4.88, 8.19, 3.1], [4.61, 1.68, 1.4], [7.75, 10.24, 2.15], [13.14, 0.6, 7.89], [4.53, 5.37, 1.05], [3.73, 10.37, 7.92], [9.18, 1.1, 13.95], [2.44, 0.81, 5.41], [10.44, 3.6, 2.6], [5.07, 7.88, 11.96], [7.97, 0.82, 3.45], [12.83, 6.43, 10.19], [10.88, 7.73, 6.52], [12.99, 4.95, 0.33]]}}, "density": {"method": "The volume that VASP's r²SCAN+rVV10 gave after the learned potential's quench.", "known_error": "It was about 4% under the measured density in 32 chalcogenide glasses and films.", "g_per_cm3": 4.74}, "thermal_conductivity": {"method": "Calculated by the harmonic theory of Allen and Feldman, in r²SCAN+rVV10 without spin, by our plane-wave PAW DFT code. That relaxed the cell's atoms again at its volume, to 0.003 eV/Å, and found its force constants by perturbation theory, at 300 eV and Γ. They were interpolated to 4×4×4 wavevectors, with the long-ranged forces of the Born charges. A mode's diffusivity sums its couplings to the others by the heat flux, and we gave that sum's delta function a Gaussian's standard deviation of 0.47 meV, which is four spacings of the lower half of the modes. The modes have Bose–Einstein statistics, and the structure is frozen at every temperature. Anharmonicity, the long free paths of sound waves, any electrons' heat and a film's interfaces are left out.", "known_error": "It usually reads low, and it failed its check on changes. For about 35 chalcogenide glasses and films at room temperature, it gave a median of about 0.75 of the measured value, and 0.6 to 1.15 for eight in ten. Most bulk selenides read about 0.7, as did Ge₂Sb₂Te₅, the best-measured film, while one laboratory's films and two Te-rich glasses mostly read high. It followed the changes among bulk Ge–Ga–Se glasses, but among like tellurides it did worse than assuming none. Other temperatures are unchecked, and many such glasses soften or crystallise below 600 K.", "at_300_k_w_per_m_k": 0.197, "along_x_y_and_z_at_300_k_w_per_m_k": [0.162, 0.238, 0.192], "by_temperature_w_per_m_k": {"100 K": 0.173, "150 K": 0.187, "200 K": 0.193, "250 K": 0.196, "300 K": 0.197, "400 K": 0.199, "500 K": 0.2, "600 K": 0.2}}, "dielectric_response": {"method": "Perturbation theory in r²SCAN+rVV10 by our DFT code, on one shifted k-point, with the ions' part from the harmonic modes at Γ. One soft mode can dominate that part in a cell.", "known_error": "These weren't checked against measurements, and defect levels in a quenched cell's gap can inflate them. In 99 chalcogenide cells the electronic constant was a median 6% above that of a method in VASP, and the static one 9%. In this cell, the program warned that the k-points may be too few for this response.", "electronic_dielectric_constant": 12.0, "static_dielectric_constant": 16.6, "mean_born_charges_e": {"As": -0.14, "Ge": 1.85, "Se": -1.87}}, "run_times": ["r²SCAN+rVV10 relaxation, perturbation theory with a field and Allen–Feldman sums in our DFT code (103 atoms): 1,125 s on 16 vCPUs (Intel Xeon)."]}